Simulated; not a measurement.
{"formula": "Ba2SnBr", "space_group": "C2/m", "property": "orbital make-up of the electronic states", "method": {"name": "r²SCAN+rVV10, with Löwdin's projections of the states", "program": "our DFT code", "known_error": "In our tests on 61 crystals, our DFT code and VASP agreed within 0.05 eV on a centre and 1 point on a share nine times in ten, but another choice of orbitals often changes a share by 10 to 60% of itself, and typically moves a centre by 0.1 eV, or by 0.3 for an early metal's d and 0.7 for a metal's p."}, "notes": ["Our DFT code projects the states on free atoms' orbitals, made orthogonal by Löwdin's method, and our own script averages over energy, so counts and shares are approximate.", "A shell's centre is the mean energy of the middle 80% of its filled states, over all its element's atoms, and its marks are the means around their 10% and 90% points. Its count includes its share of the bonds, so a formally empty shell has one too.", "Energies are from the Fermi level, and states are counted down to −17 eV. A shell may have gaps between its marks, so its centre is a mean and needn't be a level. Weight in a distant band can pull a mark far out, and the centre too.", "Densities of states are of both spins, and are converged to about 5%, except beside narrow peaks and in dips. Those at the Fermi level are averaged over about 0.1 eV, so beside a steep edge they take in its tail.", "The rest of the states lies in shells that aren't named, such as most elements' outer s, or in no orbital, as between the atoms. Most metals' empty p shells aren't projected on, so their neighbours' counts and shares take in part of that weight.", "The empty d shell of Ba is projected on for the shares, and not for the counts.", "The d shell of Ba is wide enough to take in part of the neighbours' states, so its weight at the Fermi level can be too high.", "These states are calculated without spin–orbit coupling, which would split Ba 5p, Br 4p and Sn 5p."], "caution": "The crystal's structure or ground state is in some doubt; see the notes after the results.", "values": {"filled_shells": {"Ba 5p": {"electrons_per_atom": 5.9, "centre_eV": -14.62, "lower_mark_eV": -14.8, "upper_mark_eV": -14.4}, "Sn 5s": {"electrons_per_atom": 1.7, "centre_eV": -6.82, "lower_mark_eV": -7.8, "upper_mark_eV": -5.7}, "Sn 5p": {"electrons_per_atom": 4.0, "centre_eV": -1.42, "lower_mark_eV": -3.7, "upper_mark_eV": -0.6}, "Br 4p": {"electrons_per_atom": 5.8, "centre_eV": -5.62, "lower_mark_eV": -6.0, "upper_mark_eV": -5.2}}, "states_at_the_fermi_level_per_eV_per_atom": 0.078, "mean_states_per_eV_per_atom_in_ranges_from_the_fermi_level": {"−1.5 to 0 eV": 0.52, "−0.3 to 0 eV": 0.15, "0 to 0.3 eV": 0.22, "0 to 1.5 eV": 0.66}, "shares_at_the_fermi_level_percent": {"Ba 5d": 71, "Sn 5p": 23, "Br 4p": 1, "the rest": 5}, "states_at_the_fermi_level_per_eV_per_atom_of_its_element": {"Ba 5d": 0.11, "Sn 5s": 0.001, "Sn 5p": 0.072, "Br 4p": 0.002}}, "structure": {"cell": {"a": 13.92, "b": 6.918, "c": 6.953, "beta": 109.44}, "sites": [["Ba", "4i", 0.1324, 0, 0.4528], ["Ba", "4i", 0.3673, 0, 0.0912], ["Sn", "4i", 0.0962, 0, 0.9421], ["Br", "4i", 0.3808, 0, 0.5898]], "relaxed_in": "r²SCAN+rVV10", "starting_structure": "a calculated one from the Alexandria database"}, "ground_state": {"method": "r²SCAN+rVV10", "program": "our DFT code", "energy_above_hull_meV_per_atom": 70, "magnetic_order": "none"}, "notes_on_the_results": {"notes": ["Within 1.5 eV of the Fermi level the density of states, per eV and atom and averaged over about 0.1 eV, is highest (0.98) at the upper end of that range. Within 1.5 eV of the Fermi level it is lowest (0.077) at −0.05 eV.", "The remaining notes are on the crystal's structure and ground state.", "The ground state's bands, in r²SCAN+rVV10, touch or overlap only slightly, and that functional can close a real gap."]}, "run_times": {"this_property": ["Our DFT code, r²SCAN+rVV10 single point with density of states, 2 runs (8 atoms, 6×6×6 k-mesh, 1,210-point k-mesh for the density of states): 28 to 88 s each on 16 vCPUs.", "Of these, the runs added for the analysis of the shells (methods run: r²SCAN+rVV10) used 7.5 vCPU-minutes.", "Of these, the runs added for the analysis of the Fermi level (methods run: r²SCAN+rVV10) used 23 vCPU-minutes.", "A calculation may also rest on runs that weren't added for it."]}}